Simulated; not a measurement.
{"formula": "TlSrO2Br", "space_group": "P2_1/m", "property": "effective masses", "method": {"name": "r²SCAN+rVV10 without spin–orbit coupling or phonons, as the bare bands' conductivity masses, averaged over each edge's carriers at 300 K", "program": "The DFT code and BoltzTraP2 26.3.1", "known_error": "We have no test on bands as narrow as its holes', whose masses depend strongly on the functional, and whose real carriers often hop as small polarons, while in our tests the electrons' masses of 12 semiconductors were 8% off HSE06's."}, "notes": ["A carrier's mass is the harmonic mean over directions.", "The distance to the next band is the least at one k-point, among the states within 0.1 eV of the edge.", "Coordinates of k are in the reciprocal axes of the conventional cell.", "The remaining notes are on the crystal's structure and ground state.", "The gap in r²SCAN+rVV10 is typically 20 to 30% too narrow, by our tests."], "values": {"electron_mass_mₑ": 0.59, "electron_masses_by_direction_mₑ": {"at 6° from [101]": 0.52, "at 16° from [10−1]": 0.63, "along b": 0.64}, "electron_density_of_states_mass_mₑ": 0.57, "effective_density_of_conduction_states_at_300_K_per_cm3": 1.1e+19, "conduction_bottom_at": "Γ", "distance_to_the_next_conduction_band_eV": 1.44, "hole_mass_mₑ": 4.1, "hole_masses_by_direction_mₑ": {"along b": 1.9, "normal to the ab plane": 5.6, "along a": 34}, "hole_density_of_states_mass_mₑ": 8.6, "effective_density_of_valence_states_at_300_K_per_cm3": 6.3e+20, "valence_top_at": "near k = (0, 0.45, 0)", "distance_to_the_next_valence_band_eV": 0.0}, "structure": {"cell": {"a": 6.817, "b": 4.354, "c": 8.191, "beta": 93.41}, "sites": [["Tl", "2e", 0.0565, 0.25, 0.1452], ["Sr", "2e", 0.2089, 0.25, 0.6097], ["Br", "2e", 0.4603, 0.25, 0.2826], ["O", "2e", 0.0826, 0.25, 0.8958], ["O", "2e", 0.966, 0.25, 0.377]], "relaxed_in": "r²SCAN+rVV10", "starting_structure": "a calculated one from the Alexandria database"}, "ground_state": {"method": "r²SCAN+rVV10", "program": "dft", "energy_above_hull_meV_per_atom": 75, "magnetic_order": "none"}, "run_times": {"this_property": ["r²SCAN+rVV10 single point with band energies, 6 runs (10 atoms, 48 k-points): from 4 s (bands at 136 k-points) to 13 s (bands at 64 k-points) on 16 vCPUs, summing to 54 s.", "r²SCAN+rVV10 single point with band energies (10 atoms, 48 k-points, bands at 1 k-point): 12 s on 4 vCPUs (Intel Xeon).", "BoltzTraP2, band interpolation and Boltzmann transport (10 atoms, 5 bands, 713 irreducible k-points): 27 s on 4 vCPUs (Intel Xeon).", "Together these used 17 vCPU-minutes."]}}